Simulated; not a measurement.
{"material": "HfO2 with Si on 6.25% of the cation sites, as a (001) film at -1% biaxial strain", "series": ["Fluorite oxides with 2 Si on cation sites, in a cell of 32 formula units, as a (001) film at -1% strain: the host changes", "HfO2 with 2 Si on cation sites, in a cell of 32 formula units, as a (001) film: the strain changes", "HfO2 with 2 X on cation sites, in a cell of 32 formula units, as a (001) film at -1% strain: the element X changes"], "method": "Plane-wave PAW DFT in our DFT code, with static nuclei, in a neutral periodic cell of 32 formula units, Hf30Si2O64. Structures were searched with the learned potential PET-MAD, which also proposed the steps, and relaxed on r²SCAN+rVV10's forces at the k-point (¼, ¼, ¼). Values in r²SCAN, PBEsol and LDA are each relaxed again in that functional, on its own lattice, and HSE06's are single points on the r²SCAN+rVV10 structures. Energies, gaps and charges are taken on four k-points that include Γ, after a search for lower electronic states, which also tries spin in the main method, and in the others if the gap is narrow. A gap is between the last filled and the first empty level there, a defect's included. The smooth cutoff is centred at 570 eV, or 510 eV in HSE06. The film is a bulk cell with no surfaces, whose plane is held at this strain from the same composition's stress-free polar phase (positive is tensile). It can stretch and shear out of that plane. The polar phase's long axis is a, its polar and spacer layers alternate along b, and its polar axis is c. Space groups are those of the pure oxides. The starting state was tested for a plateau by relaxing its atoms further, towards 0.001 eV/Å, and then its cell if they moved, and any fall of over 0.5 meV per formula unit was kept. The reversed states and any minimum on a route weren't tested so. The cations are in one fixed quasi-random arrangement. Coordinations are Hoppe's effective ones, with their weighted bond lengths. The dopants' and vacancies' sites aren't searched again in the reversed state, so it can differ in energy. Uniform reversal is a climbing elastic band on which the rows of anions along c are held in step, as is the ions' net shift along a and b. The atoms are otherwise free. A barrier is its top over the starting state. That top wasn't tested for a second unstable direction, so a lower way may lie beside it. The polarisation is half the charge that a reversal moves along c, by Berry phases. Those phases, and the images' and the reversed state's energies, are at (¼, ¼, ¼). The steepest slope is the field along c at which the band's own path would run downhill throughout. Nothing is relaxed in a field, so it only estimates the intrinsic coercive field. Real films switch by nuclei and moving walls, at lower fields. The free path holds no atoms, and its barrier depends on the cell's size. It was searched with PET-MAD, on which its way between the saddles rests. The other methods have only the saddle that is highest in the main one.", "known_errors": ["The checks against measurements give mean differences, for r²SCAN+rVV10 unless another method is named. Our marks were set beforehand. A value's is in brackets, and changes between compositions or stresses have to be within 50% of their size, with 80% going the right way.", "The polarisation by the tetragonal route, against spontaneous ones inferred from Y-doped HfO2 films: 12% off on 3 values (mark 20%). This met our marks.", "That polarisation, against √3 times the remanent one of (111) HfO2 films with Ce, Y or Zr: 2.1 times as large on 5 values (mark 20%); the changes are 46% off; 2 of 2 go the right way. This missed our marks. A remanent value counts only the part of a film that is polar and switches.", "The steepest slope of a uniform reversal's energy against its polarisation, on the route where it's least, against the coercive fields along c of (111) HfO2 films with Ce, Y or Zr: 7.7 times as large on 5 values (mark 50%). This missed our marks. Films switch by nuclei and moving walls.", "Barriers have no measured values. Other dopants weren't checked, nor the effects of vacancies or strain.", "VASP's r²SCAN+rVV10 differs by 4% on 22 barriers (of 74 meV per formula unit on average).", "In undoped crystals, on 24 barriers (of 106 meV per formula unit on average), the differences from the RPA are 5% for r²SCAN+rVV10, 7% for r²SCAN, 5% for PBEsol, 9% for LDA and 12% for HSE06.", "The free path is searched twice, the second time harder, and the lower sound one is kept. ", "Our DFT code warns that the Berry phases' mesh is coarse, but 2×2×4 k-points changed 15 polarisations by 0.3% at most.", "Another quasi-random arrangement of the dopants changed 48 uniform barriers by 11% on average, and 37 meV per formula unit at most."], "doubts": ["Some of these results are doubtful; see the notes after them."], "starting_state": {"r²SCAN+rVV10": {"a_b_c_A": [5.217, 4.938, 5.046], "angles_deg": [90.8, 89.8, 90.0], "volume_per_cation_site_A3": 32.5, "by_element": {"Si": {"coordination": 5.5, "bond_A": 1.81, "bader_charge_e": 3.3}, "Hf": {"coordination": 6.5, "bond_A": 2.112, "bader_charge_e": 2.73}, "O": {"coordination": 3.1, "bond_A": 2.078, "bader_charge_e": -1.38}}, "mean_anion_shifts_from_fluorite_A": {"tetragonal_along_a": 0.383, "polar_along_c": 0.232, "antipolar_along_c": 0.276}, "mean_stress_in_the_plane_GPa": -4.2}, "gap_eV": {"r²SCAN+rVV10": 4.9, "HSE06": 6.07}}, "uniform_reversal": {"by the tetragonal structure": {"motion": "The threefold oxygens go back through their fluorite sites, and the same layers end polar.", "barrier_meV_per_formula_unit": {"r²SCAN+rVV10": 51.4, "r²SCAN": 49.0, "PBEsol": 52.0, "LDA": 52.3, "HSE06": 48.6}, "polarisation_uC_per_cm2": {"r²SCAN+rVV10": 47.2, "r²SCAN": 44.6, "PBEsol": 47.8, "LDA": 50.3}, "steepest_slope_as_a_field_there_and_back_MV_per_cm": {"r²SCAN+rVV10": [13.1, 18.8], "r²SCAN": [13.1, 20.2], "PBEsol": [13.2, 17.1], "LDA": [13.9, 14.4]}, "reversed_state's_energy_meV_per_formula_unit": {"r²SCAN+rVV10": 11.3, "r²SCAN": 12.1, "PBEsol": 13.0, "LDA": 12.9}, "r²SCAN+rVV10": {"tetragonal_minimum": "a distorted one, in which only 53% of the Hf and Zr that could have eight bonds keep them", "note": "A structure on the way lies below both polar states, so they're only metastable against it.", "anions'_mean_travel_against_the_cations_A": 0.49, "effective_charge_of_an_anion_over_that_travel_e": -1.95, "images": {"charge_switched_uC_per_cm2": [0.0, 4.3, 9.0, 16.3, 25.1, 35.1, 41.2, 49.7, 59.1, 68.3, 76.6, 83.8, 89.6, 92.6, 94.3], "energy_meV_per_formula_unit": [0.0, 5.0, 17.5, 23.1, 15.9, -2.9, -12.6, -1.7, 22.0, 43.5, 51.7, 40.5, 22.5, 20.3, 11.3], "largest_force_left_eV_per_A": 0.06}}, "top": {"r²SCAN+rVV10": {"a_b_c_A": [5.217, 4.938, 5.06], "angles_deg": [89.9, 88.6, 90.0], "volume_per_cation_site_A3": 32.58, "by_element": {"Si": {"coordination": 4.3, "bond_A": 1.732, "bader_charge_e": 3.29}, "Hf": {"coordination": 6.3, "bond_A": 2.103, "bader_charge_e": 2.73}, "O": {"coordination": 3.0, "bond_A": 2.058, "bader_charge_e": -1.38}}, "mean_anion_shifts_from_fluorite_A": {"tetragonal_along_a": 0.359, "polar_along_c": -0.163, "antipolar_along_c": -0.162}, "mean_stress_in_the_plane_GPa": -5.9}, "gap_eV": {"r²SCAN+rVV10": 4.9, "HSE06": 6.08}}}, "with the layers changing roles": {"motion": "The spacer layers turn polar as the polar ones turn into spacers. Halfway is the Pbcn structure, or the tetragonal one where the antipolar shift vanishes.", "barrier_meV_per_formula_unit": {"r²SCAN+rVV10": 45.3, "PBEsol": 43.7, "LDA": 45.9, "HSE06": 40.9}, "polarisation_uC_per_cm2": {"r²SCAN+rVV10": 45.2, "r²SCAN": 42.3, "PBEsol": 45.8, "LDA": 48.9}, "steepest_slope_as_a_field_there_and_back_MV_per_cm": {"r²SCAN+rVV10": [10.5, 11.1], "PBEsol": [9.7, 10.2], "LDA": [10.7, 11.1]}, "reversed_state's_energy_meV_per_formula_unit": {"r²SCAN+rVV10": -1.4, "r²SCAN": -0.6, "PBEsol": 0.7, "LDA": 0.7}, "no_field": "In r²SCAN the band takes another way, or is too irregular for one.", "antipolar_shift_near_halfway_A": {"r²SCAN+rVV10": 0.07, "r²SCAN": 0.26, "PBEsol": 0.08, "LDA": 0.07}, "r²SCAN+rVV10": {"anions'_mean_travel_against_the_cations_A": 0.471, "effective_charge_of_an_anion_over_that_travel_e": -1.95, "images": {"charge_switched_uC_per_cm2": [0.0, 6.8, 14.3, 21.6, 29.3, 34.2, 48.4, 59.9, 67.1, 74.0, 80.4, 85.2, 90.4], "energy_meV_per_formula_unit": [0.0, 8.6, 24.4, 36.3, 40.5, 36.6, 39.5, 45.4, 41.5, 30.6, 16.9, 6.1, -1.4], "largest_force_left_eV_per_A": 0.05}}, "top": {"r²SCAN+rVV10": {"a_b_c_A": [5.217, 4.938, 5.059], "angles_deg": [90.9, 87.3, 90.0], "volume_per_cation_site_A3": 32.55, "by_element": {"Si": {"coordination": 4.9, "bond_A": 1.765, "bader_charge_e": 3.3}, "Hf": {"coordination": 6.2, "bond_A": 2.101, "bader_charge_e": 2.73}, "O": {"coordination": 3.0, "bond_A": 2.063, "bader_charge_e": -1.38}}, "mean_anion_shifts_from_fluorite_A": {"tetragonal_along_a": 0.345, "polar_along_c": -0.077, "antipolar_along_c": 0.123}, "mean_stress_in_the_plane_GPa": -6.1}, "gap_eV": {"r²SCAN+rVV10": 5.13, "HSE06": 6.31}}}, "across the cation planes": {"motion": "The threefold oxygens go on through a plane of cations, by the Pbcm structure. That moves charge the opposite way to the other two routes.", "barrier_meV_per_formula_unit": {"r²SCAN+rVV10": 184.4, "r²SCAN": 202.2, "PBEsol": 181.1, "LDA": 173.1, "HSE06": 211.5}, "polarisation_uC_per_cm2": {"r²SCAN+rVV10": 79.2, "r²SCAN": 81.2, "PBEsol": 78.7, "LDA": 78.0}, "steepest_slope_as_a_field_there_and_back_MV_per_cm": {"r²SCAN+rVV10": [25.6, 22.2], "r²SCAN": [26.7, 21.3], "PBEsol": [19.3, 19.1], "LDA": [20.1, 20.3]}, "reversed_state's_energy_meV_per_formula_unit": {"r²SCAN+rVV10": -1.0, "r²SCAN": -0.3, "PBEsol": 1.2, "LDA": 1.2}, "r²SCAN+rVV10": {"anions'_mean_travel_against_the_cations_A": 0.79, "effective_charge_of_an_anion_over_that_travel_e": -2.03, "images": {"charge_switched_uC_per_cm2": [0.0, 6.7, 16.8, 31.0, 53.2, 78.6, 105.1, 127.8, 143.3, 153.9, 158.4], "energy_meV_per_formula_unit": [0.0, 10.6, 41.6, 89.6, 150.6, 184.6, 150.8, 85.9, 50.6, 6.9, -1.0], "largest_force_left_eV_per_A": 0.06}}, "top": {"r²SCAN+rVV10": {"a_b_c_A": [5.217, 4.938, 4.96], "angles_deg": [90.1, 89.1, 90.0], "volume_per_cation_site_A3": 31.94, "by_element": {"Si": {"coordination": 4.8, "bond_A": 1.784, "bader_charge_e": 3.27}, "Hf": {"coordination": 6.3, "bond_A": 2.115, "bader_charge_e": 2.72}, "O": {"coordination": 3.0, "bond_A": 2.07, "bader_charge_e": -1.38}}, "mean_anion_shifts_from_fluorite_A": {"tetragonal_along_a": 0.369, "polar_along_c": 0.614, "antipolar_along_c": 0.615}, "mean_stress_in_the_plane_GPa": 0.0}, "gap_eV": {"r²SCAN+rVV10": 4.72, "HSE06": 5.78}}}}, "easiest_uniform_route": {"r²SCAN+rVV10": "with the layers changing roles", "PBEsol": "with the layers changing roles", "LDA": "with the layers changing roles", "HSE06": "with the layers changing roles"}, "lowest_free_path_found": {"search": "PET-MAD relaxed 14 paths, towards 3 reversed states. The one that was kept, by its r²SCAN+rVV10 top, began as the route with the layers changing roles, taken as a moving front. It has 3 high summits in PET-MAD, of which r²SCAN+rVV10 refined 1.", "barrier_meV_per_formula_unit": {"r²SCAN+rVV10": 12.8, "r²SCAN": 12.0, "PBEsol": 15.8, "LDA": 14.7, "HSE06": 9.1}, "PET-MAD": {"deepest_well_on_the_way_under_both_polar_states_meV_per_formula_unit": 15}, "r²SCAN+rVV10": {"barrier_eV_per_cell": 0.41, "barrier_over_the_lowest_uniform_one": 0.28, "rows_of_oxygen_at_the_top": {"under a fifth of the way": 2, "on their way": 7, "over four fifths of the way": 7}}, "top": {"r²SCAN+rVV10": {"a_b_c_A": [5.217, 4.938, 5.067], "angles_deg": [90.4, 88.2, 90.0], "volume_per_cation_site_A3": 32.61, "by_element": {"Si": {"coordination": 4.8, "bond_A": 1.736, "bader_charge_e": 3.31}, "Hf": {"coordination": 6.3, "bond_A": 2.107, "bader_charge_e": 2.73}, "O": {"coordination": 3.0, "bond_A": 2.062, "bader_charge_e": -1.38}}, "mean_anion_shifts_from_fluorite_A": {"tetragonal_along_a": 0.342, "polar_along_c": -0.096, "antipolar_along_c": 0.11}, "mean_stress_in_the_plane_GPa": -4.3}, "gap_eV": {"r²SCAN+rVV10": 4.99, "HSE06": 6.17}}}, "changes": {"from": "HfO2 with Si on 6.25% of the cation sites, as a (001) film at 0% biaxial strain", "the barrier to uniform reversal by the tetragonal structure, in meV per formula unit": {"r²SCAN+rVV10": 18.6, "r²SCAN": 20.2, "PBEsol": 13.3, "LDA": 8.4, "HSE06": 18.2, "methods_agree_on_the_sign": "yes"}, "the barrier to uniform reversal with the layers changing roles, in meV per formula unit": "Not compared, as the two cases' bands pass by different structures halfway.", "the barrier to uniform reversal across the cation planes, in meV per formula unit": {"r²SCAN+rVV10": -14.6, "r²SCAN": -7.2, "PBEsol": -19.0, "LDA": -13.6, "HSE06": -9.2, "methods_agree_on_the_sign": "yes"}, "the barrier on the lowest free path found, in meV per formula unit": {"r²SCAN+rVV10": -3.8, "r²SCAN": 5.1, "PBEsol": 4.7, "LDA": -5.9, "methods_agree_on_the_sign": "no", "note": "In the other case HSE06's point may lie under its own top. Its record lists a further doubt on this."}, "the polarisation that reverses by the tetragonal structure, in μC/cm²": {"r²SCAN+rVV10": 5.6, "r²SCAN": 6.1, "PBEsol": 5.3, "LDA": 4.2, "methods_agree_on_the_sign": "yes"}, "the polarisation that reverses across the cation planes, in μC/cm²": {"r²SCAN+rVV10": -2.0, "PBEsol": -1.8, "LDA": -1.4, "methods_agree_on_the_sign": "yes"}}, "r²SCAN+rVV10_structure_at_the_top_with_the_layers_changing_roles": {"cell_A": [[10.435, 0.0, 0.0], [0.0, 9.875, 0.0], [0.481, -0.152, 10.106]], "fractional_positions": {"Si": "0.0218 0.9825 0.0012; 0.2255 0.5249 0.2787", "Hf": "0.0169 0.9915 0.5257; 0.9852 0.2213 0.2402; 0.9929 0.2487 0.7691; 0.0054 0.4845 0.0186; 0.0108 0.4922 0.5132; 0.9865 0.7462 0.2617; 0.9943 0.7526 0.7757; 0.2313 0.0115 0.2706; 0.2456 0.0093 0.7708; 0.2581 0.2799 0.0416; 0.2616 0.2654 0.5157; 0.2384 0.5034 0.7710; 0.2560 0.7623 0.0290; 0.2600 0.7529 0.5184; 0.4993 0.0026 0.0273; 0.5073 0.9880 0.5275; 0.5063 0.2434 0.2789; 0.4822 0.2586 0.7784; 0.5030 0.5067 0.0317; 0.5178 0.4873 0.5288; 0.5006 0.7402 0.2761; 0.4874 0.7518 0.7706; 0.7393 0.9870 0.2668; 0.7381 0.0077 0.7639; 0.7377 0.2524 0.0092; 0.7701 0.2530 0.5171; 0.7500 0.4962 0.2635; 0.7446 0.5015 0.7692; 0.7435 0.7590 0.0154; 0.7674 0.7559 0.5273", "O": "0.1564 0.1251 0.1253; 0.0859 0.1223 0.3768; 0.1627 0.1140 0.6223; 0.0672 0.0956 0.8756; 0.0945 0.3691 0.1475; 0.1822 0.4005 0.3912; 0.1063 0.3658 0.6399; 0.1436 0.3622 0.8941; 0.1666 0.6183 0.1454; 0.0925 0.6145 0.3693; 0.1607 0.6116 0.6255; 0.0874 0.6158 0.8848; 0.0813 0.8817 0.1373; 0.1527 0.8723 0.3999; 0.1108 0.8683 0.6553; 0.1488 0.8821 0.9109; 0.4098 0.1664 0.1226; 0.3410 0.1288 0.3775; 0.4090 0.1304 0.6382; 0.3254 0.1521 0.8828; 0.3313 0.4277 0.1705; 0.4210 0.3594 0.4169; 0.3566 0.3803 0.6553; 0.3913 0.3948 0.9081; 0.4179 0.6705 0.1118; 0.3299 0.6236 0.3600; 0.4105 0.6333 0.6246; 0.3311 0.6468 0.8744; 0.3425 0.9073 0.1386; 0.4035 0.8666 0.4011; 0.3551 0.8778 0.6466; 0.3986 0.8933 0.8914; 0.6564 0.1162 0.1343; 0.5868 0.0958 0.3774; 0.6620 0.1081 0.6182; 0.5844 0.1281 0.8857; 0.5960 0.3735 0.1473; 0.6642 0.3567 0.3910; 0.6108 0.3610 0.6501; 0.6397 0.3812 0.8978; 0.6574 0.6152 0.1309; 0.5877 0.5942 0.3722; 0.6631 0.6105 0.6261; 0.5886 0.6259 0.8827; 0.5923 0.8748 0.1493; 0.6519 0.8517 0.3978; 0.6087 0.8651 0.6500; 0.6481 0.8850 0.9007; 0.9206 0.0815 0.1025; 0.8364 0.1296 0.3623; 0.9120 0.1370 0.6207; 0.8285 0.1502 0.8610; 0.8465 0.3467 0.1434; 0.9191 0.3648 0.3901; 0.8593 0.3845 0.6424; 0.8918 0.3878 0.8920; 0.9048 0.6027 0.1419; 0.8422 0.6237 0.3868; 0.9154 0.6386 0.6286; 0.8370 0.6456 0.8737; 0.8328 0.8381 0.1655; 0.9038 0.8773 0.4007; 0.8621 0.8837 0.6549; 0.9117 0.8867 0.9192"}}, "notes_on_the_results": {"doubts": ["In r²SCAN the band with the layers changing roles settled on another way than in r²SCAN+rVV10, so its top (31.5 meV per formula unit) isn't counted as this route's barrier.", "In PET-MAD the free path passes through a structure 15 meV per formula unit below both polar states. The barrier that is given counts from the start, and the climb out of that structure is larger."]}, "run_times": ["tighter r²SCAN+rVV10 relaxations of the phases in our DFT code, 7 runs (96 atoms): 51 to 271 s each on 8 vCPUs (AMD EPYC, Intel Xeon).", "one route's r²SCAN+rVV10 relaxations and elastic bands in our DFT code, with starts and steps from PET-MAD, 4 runs (96 atoms): 1,664 to 6,272 s each on 8 vCPUs (Intel Xeon).", "a search for paths with PET-MAD, and its r²SCAN+rVV10 saddles in our DFT code, 2 runs (96 atoms): 1,543 to 1,631 s each on 16 vCPUs (Intel Xeon).", "r²SCAN+rVV10 single points in our DFT code, with a search for lower electronic states and Bader charges (96 atoms): 3,602 s on 8 vCPUs (Intel Xeon).", "the phases, bands and saddle relaxed again in r²SCAN, in our DFT code, with steps from PET-MAD (96 atoms): 7,067 s on 8 vCPUs (AMD EPYC).", "tighter r²SCAN relaxations of the phases in our DFT code (96 atoms): 402 s on 8 vCPUs (Intel Xeon).", "r²SCAN single points in our DFT code, with a search for lower electronic states (96 atoms): 887 s on 8 vCPUs (AMD EPYC).", "the phases, bands and saddle relaxed again in PBEsol, in our DFT code, with steps from PET-MAD (96 atoms): 1,889 s on 8 vCPUs (Intel Xeon).", "tighter PBEsol relaxations of the phases in our DFT code (96 atoms): 307 s on 8 vCPUs (Intel Xeon).", "PBEsol single points in our DFT code, with a search for lower electronic states (96 atoms): 234 s on 8 vCPUs (AMD EPYC).", "the phases, bands and saddle relaxed again in LDA, in our DFT code, with steps from PET-MAD (96 atoms): 3,939 s on 8 vCPUs (Intel Xeon).", "tighter LDA relaxations of the phases in our DFT code (96 atoms): 381 s on 8 vCPUs (Intel Xeon).", "LDA single points in our DFT code, with a search for lower electronic states (96 atoms): 204 s on 8 vCPUs (AMD EPYC).", "HSE06 single points in our DFT code, with a search for lower electronic states (96 atoms): 4,661 s on 16 vCPUs (Intel Xeon).", "r²SCAN+rVV10 single points in our DFT code, with a search for lower electronic states and Berry phases (96 atoms): 2,829 s on 8 vCPUs (AMD EPYC).", "r²SCAN single points in our DFT code, with a search for lower electronic states and Berry phases (96 atoms): 2,163 s on 8 vCPUs (AMD EPYC).", "PBEsol single points in our DFT code, with a search for lower electronic states and Berry phases (96 atoms): 621 s on 8 vCPUs (AMD EPYC).", "LDA single points in our DFT code, with a search for lower electronic states and Berry phases (96 atoms): 969 s on 8 vCPUs (Intel Xeon)."]}